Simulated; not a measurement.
{"material": "amorphous SiO₂/largely crystalline HfO₂ with an oxide layer of 75% Na and 25% Ga", "family": "dipole layers between amorphous silica and largely crystalline hafnia", "design": {"dopant": "Ga", "codopant": "Na", "share": 75}, "added_cations_1e14_per_cm2": {"Ga": 1.81, "Na": 5.44}, "method": "Learned potentials made this structure. NEP89 quenched the two films, and PET-MAD relaxed them, and then, with every mass set to 25 u, melted the middle of the stack at 5000 K, held it at 3200 K for 4.5 ps, cooled it to 1400 K in 9 ps and then to 100 K, and relaxed it. r²SCAN at 500 eV (PAW, Γ point, dipole correction) then relaxed it for up to 12 steps, towards 0.12 eV/Å. Atoms tagged 0 stayed where the potentials put them, and those tagged 2 moved as one body. The undoped stacks' and crystalline oxides' values were calculated beforehand in the DFT code, with the same PAW files. A threshold shift is the vacuum step of a blank, which is the same stack with a layer of HfO₂, less this stack's.", "check_against_measurements": "This method missed its check: for six elements, differences between mean shifts were 0.32 V off, where 0.25 was allowed and predicting no change gives 0.44. That supports a large change's direction, and not its size. The other quantities are unchecked. No measured shift was compared for Ga. No measured shift was compared for Na.", "limits": "There is no silicon channel, gate metal or fixed charge, and the layer was put at the interface by hand. The potentials have no explicit long-range electrostatics. PET-MAD's energies favour large dipoles more than r²SCAN's do, so it probably exaggerates differences between layers. The slab's free faces can set its gap. The melt's height is fixed by an assumed volume for each oxide, which the added thickness mostly repeats.", "note": "This is one small glass. Its step scatters from glass to glass by 0.6 to 1.2 V, depending on the layer, so only the mean of many is a prediction. A state's shares are as the DFT code divides it among the atoms, and another division would give other shares.", "zero_of_the_shifts": "The blank only adds HfO₂ to HfO₂, which should shift nothing, yet its vacuum step lies 0.26 ± 0.05 V from that of the stack with no layer, for an unknown cause. So the zero of these shifts is unsure by about that much, and those from the blank were mostly more negative than the measured ones.", "threshold_shift_of_all_cells_V": {"mean": -1.174, "standard_error": 0.081, "cells": 125, "mean_from_the_stack_with_no_layer": -0.91}, "r2SCAN": {"vacuum_step_hafnia_less_silica_eV": 0.242, "slab_gap_eV": 3.815, "highest_filled_state_shares": {"Si": 0.0, "O": 0.95, "Hf": 0.05, "Ga": 0.01, "Na": 0.0}, "lowest_empty_state_shares": {"Si": 0.21, "O": 0.65, "Hf": 0.03, "Ga": 0.01, "Na": 0.11}, "threshold_shift_V": -2.216, "largest_force_left_eV_per_angstrom": 0.194, "dopants": {"Ga": {"effective_coordination_number": 4.48, "oxygen_bond_angstrom": 1.905, "share_of_its_oxygens_on_Si": 0.4, "share_of_its_oxygens_on_Hf": 0.8}, "Na": {"effective_coordination_number": 4.91, "oxygen_bond_angstrom": 2.463, "share_of_its_oxygens_on_Si": 0.86, "share_of_its_oxygens_on_Hf": 0.43}}, "Si_O_Si_bridges": 39, "oxygens_on_one_Si": 18, "O_O_bonds": 0}, "structure_from_the_learned_potentials": {"cell_angstrom": [10.5, 10.5, 28.0], "elements": "Si Si O O O Si O Si Si O O Si O O Si O O O O O O Si O O Si Si Si Si O O O Si O O O O Si O Si O O O O O Si O O O Si O O Si O Si O O Si O O O Si O Si O O O O O Si O Si O O O O Hf O Hf O Hf O O Hf O Hf Hf O O Hf O O O Hf O Hf O Hf O O O Hf O Hf O Hf Hf O Hf O O O O O O O O O O O O Hf O O O O Hf Hf O O Hf O O O Hf Hf Hf O Hf O O Hf O O O Ga Na O Na O O Ga Na O Na Na O Na O", "tags": "01101100010001111011011010111101100111011111110010010011101000001100010021211111222212222112121221111122111221211121212122121212122221222111221111111111111111", "positions_angstrom": [[5.265, 9.789, 6.122], [7.394, 5.836, 9.111], [1.796, 5.753, 14.326], [4.364, 3.748, 6.527], [8.426, 5.275, 10.256], [2.021, 4.131, 14.114], [2.082, 4.79, 7.178], [4.171, 7.804, 8.136], [0.012, 1.104, 6.849], [1.847, 2.239, 11.555], [4.382, 6.175, 7.855], [0.307, 8.926, 5.858], [2.952, 1.602, 7.332], [0.412, 1.742, 16.925], [9.767, 7.616, 11.124], [7.068, 1.531, 14.406], [5.87, 3.378, 13.014], [5.263, 8.869, 7.5], [10.094, 3.473, 11.072], [0.271, 8.646, 11.781], [6.665, 4.502, 8.648], [5.201, 7.414, 10.888], [1.762, 2.923, 9.051], [0.81, 10.486, 5.961], [0.48, 0.454, 15.971], [8.231, 9.89, 6.095], [0.784, 6.842, 15.13], [7.204, 8.075, 12.944], [3.317, 4.006, 13.038], [10.186, 1.141, 12.406], [0.596, 0.721, 8.347], [6.646, 3.09, 14.475], [0.66, 3.551, 13.429], [3.448, 6.298, 5.486], [4.139, 8.991, 5.196], [8.482, 7.415, 12.099], [2.837, 0.97, 11.445], [7.158, 2.419, 10.409], [2.056, 1.378, 8.665], [4.392, 6.53, 11.901], [9.29, 8.215, 9.687], [0.722, 9.799, 17.118], [6.388, 6.787, 9.918], [5.555, 3.465, 15.572], [9.974, 4.828, 10.196], [2.382, 10.235, 12.336], [1.498, 8.148, 5.067], [10.365, 4.466, 8.654], [0.4, 2.566, 12.186], [6.758, 9.815, 5.436], [2.825, 8.132, 7.277], [6.08, 3.248, 9.608], [8.307, 6.558, 7.947], [2.994, 7.885, 5.67], [4.179, 8.063, 9.738], [2.84, 0.604, 9.844], [4.504, 3.282, 12.15], [8.932, 0.849, 6.486], [1.057, 8.233, 14.352], [9.318, 9.075, 5.169], [3.603, 5.219, 6.747], [0.397, 2.699, 6.739], [4.455, 2.186, 7.134], [5.073, 0.924, 6.297], [4.897, 3.829, 10.667], [0.141, 6.187, 10.861], [5.297, 2.321, 8.533], [10.45, 8.149, 7.276], [1.056, 3.74, 7.848], [6.087, 8.506, 11.798], [9.045, 8.014, 8.106], [8.076, 9.159, 7.528], [2.151, 5.692, 22.874], [7.563, 9.411, 13.748], [9.146, 5.692, 22.87], [7.898, 5.976, 15.481], [6.774, 6.837, 13.92], [3.943, 5.952, 18.802], [9.73, 6.408, 15.015], [7.486, 0.729, 18.75], [9.139, 2.883, 22.93], [2.145, 0.442, 22.88], [0.397, 1.734, 22.508], [0.401, 0.48, 20.924], [5.576, 3.262, 17.62], [9.153, 9.571, 21.41], [9.151, 0.443, 22.881], [0.396, 3.206, 21.121], [3.898, 6.982, 22.506], [7.06, 10.135, 16.89], [3.988, 7.363, 17.209], [5.648, 8.132, 22.933], [7.537, 6.118, 18.792], [5.644, 0.442, 22.866], [0.635, 9.948, 13.315], [7.406, 0.475, 20.923], [2.149, 4.32, 21.402], [9.273, 7.053, 18.644], [0.219, 4.29, 17.45], [2.05, 1.798, 18.95], [3.87, 0.713, 18.805], [5.731, 9.79, 19.221], [9.144, 4.317, 21.404], [7.384, 5.728, 20.924], [0.365, 5.89, 18.762], [2.295, 8.485, 17.636], [9.282, 1.897, 18.997], [5.641, 4.322, 21.406], [2.151, 2.884, 22.93], [7.489, 2.346, 17.389], [2.148, 8.134, 22.932], [9.665, 0.054, 15.067], [2.159, 9.764, 19.271], [7.033, 7.266, 16.81], [7.403, 8.452, 21.121], [5.653, 1.768, 19.04], [5.644, 5.69, 22.884], [9.114, 9.932, 19.259], [3.886, 0.473, 20.918], [3.892, 2.078, 17.293], [5.649, 9.564, 21.403], [5.641, 2.882, 22.93], [2.146, 4.558, 19.247], [3.899, 8.449, 21.113], [7.747, 4.845, 17.177], [3.893, 1.733, 22.5], [2.128, 3.31, 17.539], [3.895, 3.196, 21.105], [5.713, 4.598, 19.192], [7.398, 6.982, 22.508], [0.401, 8.452, 21.111], [0.403, 5.73, 20.919], [7.391, 3.202, 21.111], [0.315, 0.579, 18.847], [0.401, 6.986, 22.502], [2.15, 9.57, 21.404], [3.902, 5.726, 20.922], [5.649, 8.572, 17.594], [1.616, 0.455, 14.829], [3.844, 4.579, 17.387], [7.394, 1.736, 22.502], [9.153, 8.132, 22.933], [2.129, 7.083, 19.045], [9.066, 4.629, 19.355], [7.789, 0.034, 15.226], [7.403, 4.969, 12.272], [7.813, 4.213, 14.432], [9.079, 1.443, 10.017], [5.728, 7.144, 19.05], [3.9, 9.834, 17.274], [9.033, 3.408, 17.886], [4.544, 5.94, 14.122], [4.237, 1.636, 12.008], [2.216, 7.156, 12.071], [3.663, 1.39, 15.194], [2.326, 3.36, 15.45], [6.619, 0.88, 12.174], [1.15, 6.948, 16.71]]}, "structure_after_r2SCAN": {"cell_angstrom": [10.5, 10.5, 28.0], "elements": "Si Si O O O Si O Si Si O O Si O O Si O O O O O O Si O O Si Si Si Si O O O Si O O O O Si O Si O O O O O Si O O O Si O O Si O Si O O Si O O O Si O Si O O O O O Si O Si O O O O Hf O Hf O Hf O O Hf O Hf Hf O O Hf O O O Hf O Hf O Hf O O O Hf O Hf O Hf Hf O Hf O O O O O O O O O O O O Hf O O O O Hf Hf O O Hf O O O Hf Hf Hf O Hf O O Hf O O O Ga Na O Na O O Ga Na O Na Na O Na O", "tags": "01101100010001111011011010111101100111011111110010010011101000001100010021211111222212222112121221111122111221211121212122121212122221222111221111111111111111", "positions_angstrom": [[5.265, 9.789, 6.122], [7.434, 5.811, 9.111], [2.145, 5.793, 14.247], [4.364, 3.748, 6.527], [8.445, 5.234, 10.267], [2.329, 4.174, 14.0], [2.082, 4.79, 7.178], [4.171, 7.804, 8.136], [0.012, 1.104, 6.849], [2.059, 2.262, 11.525], [4.382, 6.175, 7.855], [0.307, 8.926, 5.858], [2.952, 1.602, 7.332], [0.377, 1.814, 16.674], [9.867, 7.665, 11.089], [7.605, 1.795, 14.262], [6.132, 3.375, 12.895], [5.263, 8.869, 7.5], [10.268, 3.505, 11.085], [0.411, 8.678, 11.713], [6.665, 4.502, 8.648], [5.313, 7.474, 10.87], [1.768, 2.923, 9.047], [0.81, 10.486, 5.961], [0.781, 0.583, 15.746], [8.231, 9.89, 6.095], [1.228, 6.974, 15.007], [7.306, 8.259, 12.881], [3.552, 4.035, 12.898], [10.405, 1.171, 12.329], [0.596, 0.721, 8.347], [7.158, 3.342, 14.209], [0.932, 3.583, 13.412], [3.448, 6.298, 5.486], [4.139, 8.991, 5.196], [8.576, 7.545, 12.067], [3.057, 1.007, 11.368], [7.28, 2.327, 10.266], [2.056, 1.378, 8.665], [4.66, 6.522, 11.93], [9.341, 8.255, 9.665], [1.35, 10.049, 16.884], [6.48, 6.84, 9.885], [6.261, 3.943, 15.395], [10.008, 4.835, 10.212], [2.682, 10.212, 12.205], [1.498, 8.148, 5.067], [10.365, 4.466, 8.654], [0.616, 2.607, 12.167], [6.758, 9.815, 5.436], [2.825, 8.132, 7.277], [6.182, 3.203, 9.556], [8.307, 6.558, 7.947], [2.994, 7.885, 5.67], [4.212, 8.048, 9.742], [2.932, 0.624, 9.778], [4.74, 3.297, 12.086], [8.932, 0.849, 6.486], [1.584, 8.312, 14.17], [9.318, 9.075, 5.169], [3.603, 5.219, 6.747], [0.397, 2.699, 6.739], [4.455, 2.186, 7.134], [5.073, 0.924, 6.297], [5.082, 3.871, 10.617], [0.17, 6.216, 10.82], [5.297, 2.321, 8.533], [10.45, 8.149, 7.276], [1.056, 3.74, 7.848], [6.183, 8.624, 11.716], [9.045, 8.014, 8.106], [8.076, 9.159, 7.528], [2.81, 5.969, 22.629], [7.655, 9.664, 13.572], [9.806, 5.969, 22.625], [8.319, 6.127, 15.23], [6.924, 7.075, 13.929], [4.596, 6.264, 18.585], [10.16, 6.626, 14.88], [8.124, 0.992, 18.553], [9.799, 3.16, 22.685], [2.805, 0.718, 22.635], [1.057, 2.01, 22.263], [1.061, 0.757, 20.679], [6.34, 3.559, 17.416], [9.812, 9.848, 21.165], [9.811, 0.72, 22.636], [1.056, 3.483, 20.876], [4.558, 7.259, 22.261], [7.598, 10.387, 16.698], [4.601, 7.647, 16.935], [6.308, 8.409, 22.688], [8.189, 6.377, 18.54], [6.303, 0.718, 22.621], [0.947, 9.978, 13.171], [8.066, 0.752, 20.678], [2.809, 4.596, 21.157], [9.921, 7.307, 18.42], [0.932, 4.471, 17.247], [2.635, 2.037, 18.504], [4.539, 0.986, 18.55], [6.324, 10.072, 18.98], [9.803, 4.594, 21.159], [8.044, 6.005, 20.679], [0.997, 6.138, 18.525], [2.905, 8.761, 17.415], [9.898, 2.172, 18.965], [6.301, 4.598, 21.161], [2.81, 3.161, 22.686], [8.177, 2.582, 17.193], [2.808, 8.411, 22.687], [10.048, -0.085, 14.87], [2.819, 10.047, 19.021], [7.643, 7.497, 16.605], [8.062, 8.729, 20.876], [6.322, 2.054, 18.832], [6.303, 5.967, 22.639], [9.74, 10.168, 18.991], [4.546, 0.75, 20.674], [4.635, 2.406, 17.073], [6.309, 9.84, 21.158], [6.3, 3.159, 22.686], [2.863, 4.856, 19.019], [4.559, 8.725, 20.868], [8.327, 5.058, 16.934], [4.553, 2.009, 22.255], [2.914, 3.66, 17.334], [4.555, 3.473, 20.86], [6.352, 4.884, 18.961], [8.057, 7.258, 22.263], [1.061, 8.729, 20.866], [1.062, 6.006, 20.674], [8.05, 3.479, 20.866], [0.887, 0.836, 18.61], [1.061, 7.262, 22.257], [2.81, 9.847, 21.159], [4.562, 6.002, 20.677], [6.27, 8.832, 17.358], [1.885, 0.706, 14.582], [4.53, 4.954, 17.082], [8.054, 2.012, 22.257], [9.813, 8.409, 22.688], [2.781, 7.366, 18.818], [9.722, 4.882, 19.073], [8.209, 0.232, 15.005], [7.066, 5.403, 12.143], [8.27, 4.491, 13.938], [9.25, 1.39, 10.159], [6.359, 7.43, 18.828], [4.505, 10.135, 16.991], [9.785, 3.538, 17.667], [4.817, 6.033, 14.836], [4.47, 1.657, 11.898], [2.492, 7.18, 12.098], [3.987, 1.326, 15.177], [2.791, 3.417, 15.308], [6.782, 0.945, 12.118], [1.698, 7.152, 16.55]]}, "run_times": ["melt and quench of 2 cells with the learned potential PET-MAD, 64 runs (158 atoms): 2,685 to 6,241 s each on 4 vCPUs (AMD EPYC, Intel Xeon).", "r²SCAN relaxation, 125 runs (158 atoms): 138 to 780 s each on 16 vCPUs (AMD EPYC, Intel Xeon).", "HSE06 single point, 4 runs (158 atoms): 514 to 1,085 s each on 16 vCPUs (AMD EPYC, Intel Xeon)."]}